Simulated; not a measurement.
{"material": "amorphous SiO₂/largely crystalline HfO₂ with an oxide layer of 75% Ti and 25% W", "family": "dipole layers between amorphous silica and largely crystalline hafnia", "design": {"dopant": "W", "codopant": "Ti", "share": 75}, "added_cations_1e14_per_cm2": {"Ti": 5.44, "W": 1.81}, "method": "Learned potentials made this structure. NEP89 quenched the two films, and PET-MAD relaxed them, and then, with every mass set to 25 u, melted the middle of the stack at 5000 K, held it at 3200 K for 4.5 ps, cooled it to 1400 K in 9 ps and then to 100 K, and relaxed it. r²SCAN at 500 eV (PAW, Γ point, dipole correction) then relaxed it for up to 12 steps, towards 0.12 eV/Å. Atoms tagged 0 stayed where the potentials put them, and those tagged 2 moved as one body. The undoped stacks' and crystalline oxides' values were calculated beforehand in the DFT code, with the same PAW files. A threshold shift is the vacuum step of a blank, which is the same stack with a layer of HfO₂, less this stack's.", "check_against_measurements": "This method missed its check: for six elements, differences between mean shifts were 0.32 V off, where 0.25 was allowed and predicting no change gives 0.44. That supports a large change's direction, and not its size. The other quantities are unchecked. Measured with Ti alone, in other stacks: about +0.25 V for 1 nm of its oxide (Maeng et al., Applied Physics Letters 96, 082905, 2010). No measured shift was compared for W.", "limits": "There is no silicon channel, gate metal or fixed charge, and the layer was put at the interface by hand. The potentials have no explicit long-range electrostatics. PET-MAD's energies favour large dipoles more than r²SCAN's do, so it probably exaggerates differences between layers. The slab's free faces can set its gap. The melt's height is fixed by an assumed volume for each oxide, which the added thickness mostly repeats.", "note": "This is one small glass. Its step scatters from glass to glass by 0.6 to 1.2 V, depending on the layer, so only the mean of many is a prediction. A state's shares are as the DFT code divides it among the atoms, and another division would give other shares.", "zero_of_the_shifts": "The blank only adds HfO₂ to HfO₂, which should shift nothing, yet its vacuum step lies 0.26 ± 0.05 V from that of the stack with no layer, for an unknown cause. So the zero of these shifts is unsure by about that much, and those from the blank were mostly more negative than the measured ones. This layer's mean shift is negative from the blank and positive from the stack with no layer, so the calculation doesn't show which way it moves a threshold.", "threshold_shift_of_all_cells_V": {"mean": -0.244, "standard_error": 0.078, "cells": 125, "mean_from_the_stack_with_no_layer": 0.011}, "r2SCAN": {"vacuum_step_hafnia_less_silica_eV": -2.219, "slab_gap_eV": 2.879, "highest_filled_state_shares": {"O": 0.95, "Si": 0.03, "Hf": 0.01, "W": 0.0, "Ti": 0.01}, "lowest_empty_state_shares": {"O": 0.21, "Si": 0.0, "Hf": 0.04, "W": 0.05, "Ti": 0.69}, "threshold_shift_V": 0.558, "largest_force_left_eV_per_angstrom": 0.065, "dopants": {"Ti": {"effective_coordination_number": 4.54, "oxygen_bond_angstrom": 1.871, "share_of_its_oxygens_on_Si": 0.23, "share_of_its_oxygens_on_Hf": 0.54}, "W": {"effective_coordination_number": 4.77, "oxygen_bond_angstrom": 1.843, "share_of_its_oxygens_on_Si": 0.4, "share_of_its_oxygens_on_Hf": 0.2}}, "Si_O_Si_bridges": 42, "oxygens_on_one_Si": 12, "O_O_bonds": 0}, "structure_from_the_learned_potentials": {"cell_angstrom": [10.5, 10.5, 29.0], "elements": "O O O O O O Si O O O O Si O Si O O O O O O Si Si O O O Si O O Si Si O O Si O O O Si Si O O O Si O Si O Si O O O O O Si Si Si O O Si Si O Si O Si O Si O O O Si O O O Si O Hf Hf O O Hf O Hf Hf O O Hf O O Hf O O O O O Hf Hf Hf O O O O O O Hf O Hf O O O Hf O Hf O Hf Hf Hf O O Hf O O O O O O Hf O O O O O O O O Hf O O O Hf Hf O O Hf Hf O O O W O Ti O O O O O O Ti Ti O O Ti O O O O Ti W O O Ti O O", "tags": "01110010100100101010101110010100001011001011010001100111001001001101110112221122112222222111111122212222122211122111112121111222112112212122211111111111111111111111111111", "positions_angstrom": [[5.513, 0.102, 5.324], [9.462, 0.716, 9.518], [0.923, 5.749, 15.84], [4.07, 5.094, 10.342], [1.048, 9.253, 6.088], [4.401, 6.578, 8.213], [4.311, 3.74, 9.434], [0.268, 1.223, 5.283], [5.416, 1.004, 12.349], [9.171, 1.807, 7.27], [7.974, 6.078, 5.155], [4.766, 2.485, 12.124], [6.774, 4.021, 6.134], [9.333, 6.546, 7.897], [7.893, 0.393, 11.749], [2.059, 8.61, 8.402], [8.613, 8.908, 10.238], [5.366, 3.629, 8.215], [9.229, 6.536, 9.506], [2.837, 3.448, 8.775], [5.29, 7.596, 9.121], [8.251, 4.642, 5.934], [6.609, 3.974, 15.183], [8.137, 7.006, 11.971], [4.025, 4.531, 14.678], [6.03, 10.327, 8.339], [4.247, 4.987, 6.171], [6.187, 0.139, 9.894], [10.263, 1.562, 8.422], [2.58, 8.263, 9.905], [8.074, 7.434, 7.342], [4.642, 2.486, 5.916], [9.298, 1.867, 5.649], [9.106, 3.44, 5.212], [10.403, 10.39, 11.737], [2.879, 0.58, 5.824], [6.335, 10.49, 11.507], [2.664, 5.504, 11.089], [4.71, 0.629, 7.798], [7.489, 8.835, 5.228], [4.786, 2.642, 10.509], [4.408, 0.924, 6.208], [2.017, 6.826, 10.409], [1.47, 0.251, 11.511], [7.22, 0.104, 7.285], [3.996, 6.231, 16.931], [5.75, 8.758, 8.101], [9.016, 5.047, 7.323], [2.831, 7.26, 6.267], [1.72, 1.592, 10.595], [2.109, 9.478, 10.801], [1.318, 0.357, 6.204], [1.547, 7.996, 6.994], [1.632, 3.049, 9.849], [3.424, 1.576, 15.275], [1.614, 4.271, 10.918], [7.268, 7.373, 5.909], [4.265, 6.544, 6.591], [6.621, 7.044, 9.859], [5.257, 3.793, 6.602], [1.049, 0.831, 7.741], [5.506, 4.636, 14.059], [5.643, 7.14, 5.948], [7.098, 10.354, 5.673], [5.712, 3.641, 12.799], [4.189, 8.211, 10.121], [0.276, 7.023, 7.277], [9.096, 10.346, 10.815], [5.966, 6.164, 13.734], [0.25, 2.981, 9.027], [8.124, 0.929, 5.011], [8.145, 7.366, 10.385], [2.075, 0.396, 12.977], [0.422, 1.94, 23.558], [0.423, 7.195, 23.556], [5.676, 3.093, 23.98], [3.394, 5.099, 17.996], [7.442, 6.052, 19.889], [9.177, 8.344, 23.981], [9.174, 9.78, 22.452], [7.238, 9.82, 15.866], [9.158, 4.762, 20.299], [2.168, 8.342, 23.982], [7.422, 7.196, 23.561], [7.422, 0.691, 21.972], [3.922, 0.69, 21.97], [2.173, 4.529, 22.459], [5.673, 8.344, 23.989], [9.173, 5.902, 23.93], [5.58, 2.091, 20.009], [5.713, 10.044, 20.346], [3.929, 7.517, 18.005], [5.713, 8.816, 18.581], [2.129, 3.52, 18.682], [9.207, 8.877, 18.718], [9.22, 10.147, 20.298], [7.426, 3.417, 22.165], [3.923, 5.942, 21.974], [0.426, 5.933, 21.977], [2.296, 7.332, 20.018], [0.424, 3.408, 22.167], [3.922, 7.193, 23.561], [5.67, 0.653, 23.926], [2.172, 9.778, 22.451], [4.014, 10.018, 18.531], [0.423, 8.657, 22.158], [2.176, 5.9, 23.931], [5.674, 4.533, 22.455], [7.796, 1.286, 15.246], [2.168, 8.874, 18.627], [7.622, 7.501, 18.378], [5.672, 9.781, 22.457], [9.177, 4.531, 22.458], [0.471, 6.329, 19.888], [5.678, 4.906, 20.304], [0.432, 4.884, 18.473], [0.454, 10.114, 16.052], [0.664, 1.231, 15.07], [2.171, 3.09, 23.988], [5.659, 7.354, 19.938], [3.923, 3.416, 22.17], [8.979, 2.193, 19.701], [9.221, 7.337, 20.172], [3.936, 1.041, 19.923], [2.073, 10.075, 20.261], [9.172, 0.65, 23.925], [3.924, 8.664, 22.172], [0.422, 0.683, 21.973], [7.883, 5.027, 18.108], [2.28, 4.775, 20.318], [7.422, 5.943, 21.977], [9.062, 9.49, 16.662], [7.224, 1.066, 19.853], [9.173, 3.092, 23.984], [5.671, 5.902, 23.929], [6.954, 2.273, 17.739], [7.423, 1.947, 23.554], [4.009, 6.077, 19.883], [7.422, 8.664, 22.17], [2.172, 0.648, 23.923], [3.922, 1.943, 23.555], [0.358, 1.06, 19.851], [0.411, 10.252, 18.283], [0.448, 2.481, 18.33], [2.162, 2.138, 20.195], [7.577, 2.774, 16.186], [3.46, 2.021, 18.02], [10.306, 6.795, 14.934], [0.771, 6.24, 13.473], [2.375, 9.793, 16.673], [3.006, 5.726, 12.663], [1.595, 3.745, 14.347], [8.506, 6.465, 15.547], [0.357, 8.487, 14.966], [2.176, 1.874, 14.046], [3.776, 0.631, 16.74], [5.45, 0.152, 16.374], [3.305, 2.634, 12.726], [7.233, 6.482, 16.79], [6.288, 8.193, 16.587], [7.484, 8.824, 14.204], [3.174, 6.62, 15.613], [0.438, 7.756, 18.319], [9.413, 3.778, 18.629], [2.232, 5.393, 14.385], [6.03, 8.958, 11.988], [5.531, 5.772, 16.754], [6.804, 7.673, 13.029], [9.176, 3.377, 16.601], [7.34, 10.106, 18.389]]}, "structure_after_r2SCAN": {"cell_angstrom": [10.5, 10.5, 29.0], "elements": "O O O O O O Si O O O O Si O Si O O O O O O Si Si O O O Si O O Si Si O O Si O O O Si Si O O O Si O Si O Si O O O O O Si Si Si O O Si Si O Si O Si O Si O O O Si O O O Si O Hf Hf O O Hf O Hf Hf O O Hf O O Hf O O O O O Hf Hf Hf O O O O O O Hf O Hf O O O Hf O Hf O Hf Hf Hf O O Hf O O O O O O Hf O O O O O O O O Hf O O O Hf Hf O O Hf Hf O O O W O Ti O O O O O O Ti Ti O O Ti O O O O Ti W O O Ti O O", "tags": "01110010100100101010101110010100001011001011010001100111001001001101110112221122112222222111111122212222122211122111112121111222112112212122211111111111111111111111111111", "positions_angstrom": [[5.513, 0.102, 5.324], [9.484, 0.738, 9.537], [1.236, 5.95, 15.92], [4.073, 5.125, 10.321], [1.048, 9.253, 6.088], [4.401, 6.578, 8.213], [4.313, 3.76, 9.428], [0.268, 1.223, 5.283], [5.508, 1.088, 12.362], [9.171, 1.807, 7.27], [7.974, 6.078, 5.155], [4.894, 2.583, 12.131], [6.774, 4.021, 6.134], [9.333, 6.546, 7.897], [7.948, 0.422, 11.747], [2.059, 8.61, 8.402], [8.638, 8.938, 10.212], [5.366, 3.629, 8.215], [9.23, 6.543, 9.508], [2.837, 3.448, 8.775], [5.294, 7.598, 9.119], [8.251, 4.642, 5.934], [6.832, 4.101, 15.195], [8.198, 7.09, 11.969], [4.253, 4.623, 14.748], [6.03, 10.327, 8.339], [4.247, 4.987, 6.171], [6.203, 0.147, 9.898], [10.263, 1.562, 8.422], [2.601, 8.31, 9.914], [8.074, 7.434, 7.342], [4.642, 2.486, 5.916], [9.298, 1.867, 5.649], [9.106, 3.44, 5.212], [10.459, 10.373, 11.741], [2.879, 0.58, 5.824], [6.386, 10.542, 11.507], [2.696, 5.545, 11.109], [4.71, 0.629, 7.798], [7.489, 8.835, 5.228], [4.856, 2.709, 10.52], [4.408, 0.924, 6.208], [2.043, 6.893, 10.483], [1.513, 0.308, 11.526], [7.22, 0.104, 7.285], [4.306, 6.511, 16.963], [5.75, 8.758, 8.101], [9.016, 5.047, 7.323], [2.831, 7.26, 6.267], [1.724, 1.66, 10.635], [2.193, 9.569, 10.792], [1.318, 0.357, 6.204], [1.547, 7.996, 6.994], [1.625, 3.093, 9.854], [3.702, 1.625, 15.209], [1.627, 4.327, 10.918], [7.268, 7.373, 5.909], [4.265, 6.544, 6.591], [6.63, 7.068, 9.875], [5.257, 3.793, 6.602], [1.049, 0.831, 7.741], [5.712, 4.724, 14.079], [5.643, 7.14, 5.948], [7.098, 10.354, 5.673], [5.861, 3.72, 12.814], [4.21, 8.23, 10.122], [0.276, 7.023, 7.277], [9.145, 10.354, 10.821], [6.141, 6.258, 13.763], [0.251, 2.99, 9.022], [8.124, 0.929, 5.011], [8.159, 7.401, 10.371], [2.12, 0.51, 12.994], [0.75, 2.344, 23.63], [0.75, 7.599, 23.628], [6.003, 3.497, 24.051], [3.718, 5.4, 18.061], [7.758, 6.408, 19.966], [9.504, 8.748, 24.053], [9.501, 10.184, 22.524], [7.551, 10.024, 15.83], [9.501, 5.137, 20.374], [2.495, 8.746, 24.054], [7.75, 7.6, 23.633], [7.75, 1.095, 22.043], [4.25, 1.094, 22.041], [2.5, 4.933, 22.531], [6.001, 8.748, 24.06], [9.501, 6.306, 24.002], [5.888, 2.456, 20.053], [6.022, 10.427, 20.413], [4.241, 7.812, 18.018], [6.033, 9.17, 18.609], [2.449, 3.846, 18.744], [9.504, 9.212, 18.806], [9.554, 10.521, 20.378], [7.754, 3.821, 22.237], [4.25, 6.346, 22.046], [0.753, 6.337, 22.048], [2.632, 7.683, 20.087], [0.752, 3.812, 22.239], [4.25, 7.597, 23.632], [5.997, 1.057, 23.998], [2.499, 10.182, 22.523], [4.315, 10.321, 18.62], [0.75, 9.061, 22.23], [2.503, 6.304, 24.003], [6.002, 4.937, 22.527], [8.172, 1.496, 15.347], [2.479, 9.206, 18.712], [7.949, 7.815, 18.455], [6.0, 10.185, 22.529], [9.504, 4.935, 22.53], [0.789, 6.672, 19.952], [6.002, 5.281, 20.386], [0.747, 5.219, 18.541], [0.748, 10.279, 16.121], [0.883, 1.404, 15.161], [2.498, 3.494, 24.059], [5.962, 7.723, 19.978], [4.251, 3.82, 22.242], [9.285, 2.557, 19.761], [9.546, 7.708, 20.264], [4.264, 1.385, 19.972], [2.371, 10.444, 20.33], [9.499, 1.054, 23.997], [4.251, 9.068, 22.244], [0.75, 1.088, 22.045], [8.186, 5.343, 18.215], [2.6, 5.138, 20.383], [7.749, 6.347, 22.049], [9.338, 9.694, 16.706], [7.536, 1.421, 19.911], [9.501, 3.496, 24.056], [5.998, 6.306, 24.001], [7.236, 2.528, 17.793], [7.751, 2.351, 23.626], [4.328, 6.428, 19.93], [7.75, 9.068, 22.242], [2.499, 1.052, 23.995], [4.249, 2.347, 23.627], [0.68, 1.398, 19.906], [0.701, 10.572, 18.339], [0.765, 2.816, 18.404], [2.5, 2.498, 20.258], [7.868, 3.001, 16.24], [3.734, 2.294, 18.026], [10.594, 6.981, 15.007], [0.967, 6.346, 13.559], [2.68, 10.027, 16.753], [3.132, 5.723, 12.677], [1.831, 3.864, 14.489], [8.783, 6.683, 15.612], [0.676, 8.666, 15.02], [2.362, 1.976, 14.064], [4.078, 0.877, 16.772], [5.778, 0.372, 16.486], [3.43, 2.753, 12.738], [7.545, 6.747, 16.882], [6.619, 8.462, 16.671], [7.685, 8.98, 14.197], [3.498, 6.788, 15.609], [0.752, 8.081, 18.398], [9.727, 4.119, 18.69], [2.48, 5.502, 14.458], [6.082, 9.022, 12.039], [5.848, 6.042, 16.806], [6.937, 7.788, 13.068], [9.434, 3.69, 16.677], [7.686, 10.421, 18.502]]}, "run_times": ["melt and quench of 2 cells with the learned potential PET-MAD, 64 runs (170 atoms): 3,708 to 6,446 s each on 4 vCPUs (AMD EPYC).", "r²SCAN relaxation, 128 runs (170 atoms): 111 to 1,023 s each on 16 vCPUs (AMD EPYC, Intel Xeon).", "HSE06 single point, 4 runs (170 atoms): 633 to 946 s each on 16 vCPUs (AMD EPYC, Intel Xeon)."]}